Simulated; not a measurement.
{"formula": "CuIn3P2Te2", "space_group": "P-4m2", "property": "refractive index and optical absorption", "method": {"name": "r²SCAN+rVV10 by independent particles, moved to HSE06's gap, without excitons, local fields, phonons or spin–orbit coupling", "program": "dft", "known_error": "In our tests on 54 crystals with direct gaps over 1.2 eV, it missed the refractive index measured below the gap by 3% on average, while Abbe numbers were about a quarter too high, and absorption near the edge was often only half the measured."}, "notes": ["The onsets share the error of HSE06's gap. In our tests on 80 compounds of Cu or Ag, HSE06 missed the measured gap by 0.35 eV on average, and was usually too narrow.", "The remaining notes are on the crystal's structure and ground state.", "The ground state's two gaps alone don't show whether spin–orbit coupling has inverted the bands.", "r²SCAN+rVV10 puts Cu's and Ag's filled d levels too high, so such a compound's gap is typically 0.6 to 1.1 eV too narrow, and can close.", "With spin–orbit coupling a gap in r²SCAN+rVV10 is usually too narrow, unless the bands are inverted, so it needn't be nearer the real one than the gap without."], "caution": "Some of these results are doubtful; see the notes after them.", "values": {"refractive_index_at_long_wavelengths": 3.17, "electronic_permittivity": 10.0, "refractive_index_at_589_nm": 3.55, "refractive_index_at_589_nm_by_polarisation": {"across c": 3.45, "along c": 3.73}, "birefringence_at_long_wavelengths": 0.102, "birefringence_at_589_nm": 0.28, "abbe_number": null, "onset_of_direct_absorption_at_1_per_μm_eV": 0.85, "onset_above_band_gap_eV": 0.04, "onset_of_direct_absorption_at_10_per_μm_eV": 2.09, "direct_absorption_at_589_nm_per_μm": 10, "efficiency_of_an_ideal_solar_cell_0.5_μm_thick_by_direct_absorption_percent": 24.4}, "structure": {"cell": {"a": 4.264, "c": 12.131}, "sites": [["Cu", "1a", 0, 0, 0], ["In", "1d", 0, 0, 0.5], ["In", "2f", 0.5, 0.5, 0.2638], ["P", "2g", 0, 0.5, 0.3816], ["Te", "2g", 0, 0.5, 0.8846]], "relaxed_in": "r²SCAN+rVV10", "starting_structure": "a calculated one, made by putting other elements into a structure from the Materials Project or the Crystallography Open Database and relaxing it with the learned potential PET-OMat"}, "ground_state": {"method": "r²SCAN+rVV10", "program": "dft", "energy_above_hull_meV_per_atom": 12, "magnetic_order": "none"}, "notes_on_the_results": {"notes": ["Every transition is moved up by 0.50 eV, which makes the least direct gap 0.81 eV, as in HSE06. That is also its band gap.", "The transition across r²SCAN+rVV10's least direct gap, at Γ, is allowed: its Kane energy 2|p|²/m is 4.1 eV, as a mean over polarisations (6.1 across c and 0.00 along c). That is summed over the 2 transitions within about 0.03 eV of the lowest.", "Some polarisation reaches 1 per μm at 0.83 eV, and at 1.07 eV all of them do, a spread of 0.25 eV. By axis, it is first reached at 0.83 eV across c and 1.07 eV along c.", "Up to 8 eV, the mean ε₂, smoothed, has peaks of 12 at 4.0 eV and 15 at 5.3 eV.", "Light of 589 nm lies above the direct gap, so the index there is the real part of a complex one, which we haven't tested and which can change fast with the wavelength. The mean index rises by 0.1708 from 656 to 486 nm, for an Abbe number of 14.9, which doesn't count, since the crystal absorbs at or near those wavelengths.", "Sunlight (AM1.5G) offers 54.0 mA/cm² above the band gap of 0.81 eV, of which a film 500 nm thick on a mirror, with no reflection at its front, absorbs 50.7. With only the radiative loss of a perfect absorber with that gap, a film's efficiency would be 24.4%. That is as uncertain as the absorption near the edge.", "The shift exceeds the gap that it corrects, so the strength of the absorption near the edge is uncertain. If p, d or f levels of Te form a band edge, spin–orbit coupling mixes them, which can shrink the spread between polarisations.", "Spin–orbit coupling, which is left out, narrows the least direct gap by 0.17 eV, and may move the onsets by as much."]}, "run_times": {"this_property": ["HSE06 single point with band energies (8 atoms, 147 k-points, bands at 3 k-points): 2.0 min on 16 vCPUs (AMD EPYC).", "HSE06 single point (8 atoms, 147 k-points): 47 s on 16 vCPUs (AMD EPYC).", "r²SCAN+rVV10 single point with independent-particle optics, 2 runs (8 atoms, 128 k-points): 32 s (1 k-point for the optics, 11 empty bands) and 3.0 min (40 empty bands) on 4 vCPUs (Intel Xeon).", "Together these used 58 vCPU-minutes."]}}